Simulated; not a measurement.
{"formula": "Ni6IrCu2", "space_group": "C2/m", "property": "Bader charges", "method": {"name": "r²SCAN, with Bader's analysis of the density", "program": "our DFT code", "known_error": "In our tests on over 100 crystals, our DFT code's and VASP's mean charges of an element differed by 0.01 e in the median, and by about 0.3 e at most, in perchlorates, where our DFT code's match a calculation with all the electrons."}, "notes": ["Sites are numbered by element in the order of the structure's list, and are given only where an element's atoms differ by 0.05 e or more.", "A Bader charge is not an oxidation state: in a salt it's usually smaller, and in an alloy it also counts how the atoms share the space.", "Our own script averages the atoms' charges, and gives any maximum of the density on a bond between two like atoms of a non-metal or metalloid to those atoms.", "Electrons between the atoms, as in an electride, count as an atom's unless the density has a maximum there.", "The values leave out spin–orbit coupling.", "The remaining notes are on the crystal's structure and ground state.", "r²SCAN can give a metal moments that are too large, or that the real one lacks, and can choose the wrong order."], "values": {"mean_charges_e": {"Ni": 0.06, "Ir": -0.42, "Cu": 0.04}, "charges_of_unlike_sites_e": {"Ni1": 0.0, "Ni2": 0.14, "Ni3": 0.03}, "mean_basin_volumes_Å3": {"Ni": 10.9, "Ir": 15.2, "Cu": 11.2}}, "structure": {"cell": {"a": 8.27, "b": 2.509, "c": 9.953, "beta": 94.91}, "sites": [["Ni", "4i", 0.1329, 0, 0.4345], ["Ni", "4i", 0.2839, 0, 0.1115], ["Ni", "4i", 0.4314, 0, 0.7779], ["Ir", "2a", 0, 0, 0], ["Cu", "4i", 0.1491, 0, 0.6742]], "relaxed_in": "r²SCAN", "starting_structure": "a calculated one from the Alexandria database"}, "ground_state": {"method": "r²SCAN", "program": "our DFT code", "energy_above_hull_meV_per_atom": 119, "magnetic_order": "ferromagnetic"}, "run_times": {"this_property": ["Our DFT code, r²SCAN single point with Bader charges (9 atoms, 960 k-points, spin-polarised): 68 s on 16 vCPUs (AMD EPYC)."]}}